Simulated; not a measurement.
{"formula": "Cr2Ru", "space_group": "Fd-3m", "property": "relaxed structure and formation energy", "method": {"name": "r²SCAN", "program": "dft", "known_error": "On magnetic metals in our tests, it missed measured formation enthalpies by 0.08 eV per atom and volumes by 2% on average. Its competing phases and elements may have used any of our builds. Put on one zero, their energies agreed within 0.13 meV per atom in nine of ten, but about one magnetic run in fifty ended in another state."}, "notes": ["A learned potential took the relaxation's first steps, and DFT finished it. No distortion of lower symmetry was looked for, except any that an order of spins or orbitals brings, so the crystal may be unstable against one.", "The hull is built from a list of measured and predicted phases of these elements, in the same method. Most of those were relaxed by a learned potential and then loosely by DFT, which in a few left the potential's cell as it was.", "In our tests the cohesive energies of 22 transition metals missed by 0.4 eV per atom on average, and a compound carries its elements' errors in proportion.", "The states at the Fermi level are averaged over about 0.1 eV.", "The formation energy is relative to antiferromagnetic bcc Cr and hcp Ru.", "r²SCAN puts the magnetic metals Cr, Fe and Co too low in energy beside many of their compounds, so one that has been made can seem unstable, most of all where that element is among its competing phases. In our tests, the formation energies of CoSb, Co₂P, Zr₂Co, HfCo₂, FeGe, FeSi and Cr₃Si lay about 0.1 to 0.2 eV per atom above measured ones, but those of Pt's alloys with Cr or Fe (CrPt₃, FePt, FePt₃ and Fe₃Pt) lay about as far below."], "caution": "Some of these results are doubtful; see the notes after them.", "structure": {"origin_choice": 2, "cell": {"a": 6.618}, "sites": [["Cr", "16c", 0, 0, 0], ["Ru", "8b", 0.375, 0.375, 0.375]], "relaxed_in": "r²SCAN", "before_relaxation": {"source": "a calculated one from the Open Quantum Materials Database", "space_group": "Fd-3m", "origin_choice": 2, "cell": {"a": 6.639}, "sites": [["Cr", "16c", 0, 0, 0], ["Ru", "8b", 0.375, 0.375, 0.375]]}}, "values": {"formation_energy_eV_per_atom": 0.218, "energy_above_hull_meV_per_atom": 218, "cohesive_energy_eV_per_atom": 4.21, "band_gap_eV": 0.0, "states_at_fermi_level_per_eV_per_atom": 0.77, "unenhanced_sommerfeld_coefficient_mJ_per_K2_per_mol_of_atoms": 1.8, "density_g_per_cm3": 9.4, "volume_Å3_per_atom": 12.08, "magnetic_order": "antiferromagnetic", "kind_of_order_is_decided_in_this_method": false, "net_moment_μB_per_formula_unit": 0.0, "dimensions_of_bonding": 3, "is_polar": false, "nearest_neighbours_Å": {"Cr–Cr": 2.34, "Cr–Ru": 2.74}, "neighbours": {"Cr": "6 Cr at 2.34 Å and 6 Ru at 2.74 Å [icosahedron]", "Ru": "12 Cr at 2.74 Å and 4 Ru at 2.87 Å"}, "lowest_mixture_of_other_formulas": [{"formula": "Cr", "share_of_atoms": 0.667}, {"formula": "Ru", "share_of_atoms": 0.333}], "energy_above_that_mixture_meV_per_atom": 218}, "notes_on_the_results": {"notes": ["Learned potentials relaxed some other structures of this formula and put them higher, and DFT didn't calculate them. The nearest is in space group P4_2/mnm, and is estimated to lie about 60 meV per atom higher.", "The relaxed crystal is itself among the listed phases, one from OQMD.", "The magnetic order is undecided, since the lowest states are too close to rank with confidence. DFT often gives a metal weak moments that the real one lacks, so this one's may not be real."]}, "run_times": {"relaxation_and_ground_state": ["The learned potential PET-OMat, first guess at the structure, which DFT may not use (6 atoms): 8 s on 4 vCPUs (Intel Xeon).", "r²SCAN single point, 19 runs: from 4 s (6 atoms, 8×8×8 k-mesh, light settings) to 26 s (12 atoms, 256 k-points, spin-polarised, light settings) on 4 vCPUs (AMD EPYC), summing to 4.2 min.", "r²SCAN relaxation (6 atoms, 8×8×8 k-mesh, 5 steps): 7 s on 4 vCPUs (AMD EPYC).", "r²SCAN relaxation, 5 runs (spin-polarised): from 10 s (6 atoms, 8×8×8 k-mesh, 3 steps) to 42 s (12 atoms, 256 k-points, 9 steps) on 16 vCPUs (AMD EPYC), summing to 2.0 min.", "r²SCAN single point (12 atoms, 256 k-points, spin-polarised, light settings): 1.7 min on 4 vCPUs (AMD EPYC).", "r²SCAN single point with band energies (6 atoms, 11×11×11 k-mesh, bands at 433 k-points, spin-polarised): 15 s on 16 vCPUs (AMD EPYC).", "Together these used 61 vCPU-minutes."]}}